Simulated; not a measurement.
{"formula": "CrSb2F12", "space_group": "P-1", "property": "refractive index and optical absorption", "method": {"name": "r²SCAN+U+rVV10 by independent particles, moved to HSE06's gap, without excitons, local fields, phonons or spin–orbit coupling", "program": "dft", "known_error": "We have no test on magnets, and in our tests on 54 other crystals with direct gaps over 1.2 eV, it missed the refractive index measured below the gap by 3% on average."}, "notes": ["The onsets share the error of HSE06's gap. In our tests on 44 magnetic insulators of 3d metals, HSE06 missed the measured gap, mostly an edge of absorption, by 0.7 eV on average, and was usually too wide.", "The remaining notes are on the crystal's structure and ground state.", "In our tests on five chlorides and bromides, the gap in r²SCAN with a U was up to 1.5 eV too narrow. We have tested no fluoride, whose gap may be several eV too narrow.", "r²SCAN+U+rVV10 can choose the wrong magnetic order, or give one to a crystal that really has none."], "caution": "Some of these results are doubtful; see the notes after them.", "structure": {"cell": {"a": 4.992, "b": 5.357, "c": 8.465, "alpha": 74.78, "beta": 89.08, "gamma": 65.21}, "sites": [["Cr", "1a", 0, 0, 0], ["Sb", "2i", 0.255, 0.5174, 0.7315], ["F", "2i", -0.0098, 0.7421, 0.8685], ["F", "2i", 0.0276, 0.2621, 0.4481], ["F", "2i", 0.0434, 0.2761, 0.7963], ["F", "2i", 0.4443, 0.7568, 0.7119], ["F", "2i", 0.5005, 0.7219, 0.0647], ["F", "2i", 0.4794, 0.7344, 0.3735]], "relaxed_in": "r²SCAN+U+rVV10 (U = 1 eV on Cr)", "starting_structure": "a guess, made by putting other elements into another crystal's structure, and relaxing or resizing it with learned potentials"}, "values": {"refractive_index_at_long_wavelengths": 1.52, "electronic_permittivity": 2.31, "refractive_index_at_589_nm": 1.55, "refractive_index_at_589_nm_by_polarisation": {"at 20° from c": 1.51, "at 14° from b": 1.52, "at 45° from a": 1.61}, "birefringence_at_long_wavelengths": 0.061, "birefringence_at_589_nm": 0.101, "abbe_number": null, "onset_of_direct_absorption_at_1_per_μm_eV": 2.86, "onset_above_band_gap_eV": 0.19, "onset_of_direct_absorption_at_10_per_μm_eV": 7.49, "direct_absorption_at_589_nm_per_μm": 0, "efficiency_of_an_ideal_solar_cell_0.5_μm_thick_by_direct_absorption_percent": 6.1}, "ground_state": {"method": "r²SCAN+U+rVV10", "program": "dft", "energy_above_hull_meV_per_atom": 80, "magnetic_order": "ferromagnetic", "kind_of_order_is_decided_in_this_method": false}, "notes_on_the_results": {"notes": ["Every transition is moved up by 1.38 eV, which makes the least direct gap 2.67 eV, as in HSE06. That is also its band gap.", "The transition across r²SCAN+U+rVV10's least direct gap, at Γ, is forbidden or nearly so: its Kane energy 2|p|²/m is under 0.01 eV. No transition at that point up to 3.0 eV higher has a mean Kane energy of 1 eV.", "Some polarisation reaches 1 per μm at 2.83 eV, and at 3.96 eV all of them do, a spread of 1.13 eV. The first polarisation lies at 38° from a and the last at 22° from c, 85° apart.", "Up to 10 eV, the mean ε₂, smoothed by 0.1 eV, has peaks of 0.38 at 3.0 eV, 0.42 at 3.9 eV and 1.1 at 8.9 eV.", "The mean index rises by 0.0361 from 656 to 486 nm, for an Abbe number of 15.2, which doesn't count, since the crystal absorbs at or near those wavelengths.", "Sunlight (AM1.5G) offers 4.3 mA/cm² above the band gap of 2.67 eV, of which a film 500 nm thick on a mirror, with no reflection at its front, absorbs 2.8. With only the radiative loss of a perfect absorber with that gap, a film's efficiency would be 6.1%. That is as uncertain as the absorption near the edge.", "The shift exceeds the gap that it corrects, so the strength of the absorption near the edge is uncertain. Where that absorption is strong, the index is uncertain too, even at long wavelengths. In a magnet one shift for all transitions is crude, and those within an ion's own shell, which colour many such crystals, are missing. Local fields would lower the index and the absorption most for light polarised perpendicular to its layers. In our tests on four layered semiconductors, that index less the one within the layers was 0.2 to 0.6 too high, so a large birefringence may be half the real one, and a small one many times too small or of the wrong sign. If p, d or f levels of Sb form a band edge, spin–orbit coupling mixes them, which can brighten a weak or forbidden transition, though not one that parity forbids, and can shrink the spread between polarisations.", "The remaining notes are on the crystal's structure and ground state.", "The magnetic order is undecided, since the lowest states are too close to rank with confidence.", "The gap depends on the order: in r²SCAN+U+rVV10 and on the same k-points, another state, with opposed spins and no net moment, has a gap that is 0.09 eV wider."]}, "run_times": {"this_property": ["HSE06 single point with band energies (15 atoms, 40 k-points, bands at 6 k-points, spin-polarised): 40 s on 16 vCPUs (AMD EPYC).", "r²SCAN+U+rVV10 single point with independent-particle optics (15 atoms, 224 k-points, 115 bands, k·p interpolation between the k-points, spin-polarised): 57 s on 16 vCPUs (AMD EPYC).", "r²SCAN+U+rVV10 single point with independent-particle optics (15 atoms, 224 k-points, 1 k-point for the optics, 25 empty bands, spin-polarised): 58 s on 16 vCPUs (AMD EPYC).", "Together these used 41 vCPU-minutes."]}}